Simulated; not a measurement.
{"formula": "Ba2YCu3O7", "space_group": "Pmmm", "property": "the elastic constants, and the bulk, shear and Young's moduli", "method": {"name": "small strains, starting from the crystal as relaxed in revTPSS", "program": "VASP 6.6.1", "run_in": "revTPSS", "as_run": ["VASP strained the relaxed crystal, in revTPSS."], "by_quantity": ["bulk modulus: revTPSS, Hill's mean"], "in_general": "The cell is strained slightly along each independent direction, its atoms are relaxed, and the elastic constants are read from the stresses, in the ground state's own method and magnetic order. The moduli are Hill's means for a dense polycrystal at 0 K. They say how a perfect crystal gives at first, and nothing of when it yields or breaks. Our DFT code, VASP or ABINIT gives the forces and stresses, and our own scripts fit the constants to them. Outside our DFT code they also relax the atoms, and they correct VASP's stress for its cutoff."}, "notes": ["VASP strained the relaxed crystal, in revTPSS."], "values": {"bulk_modulus_in_GPa": 127, "shear_modulus_in_GPa": 63, "Young's_modulus_in_GPa": 163}, "structure": {"cell": {"a": 3.814, "b": 3.893, "c": 11.547}, "sites": [["Ba", "2q", 0, 0, 0.3184], ["Y", "1a", 0, 0, 0], ["Cu", "1h", 0.5, 0.5, 0.5], ["Cu", "2t", 0.5, 0.5, 0.147], ["O", "1d", 0.5, 0, 0.5], ["O", "2r", 0, 0.5, 0.1222], ["O", "2s", 0.5, 0, 0.1238], ["O", "2t", 0.5, 0.5, 0.3381]], "relaxed_in": "revTPSS", "starting_structure": "a measured one from the Crystallography Open Database"}, "notes_on_the_results": {"notes": ["Elastic constants in GPa (atoms relaxed under strains of about 2%, x along a and y in the plane of a and b): C₁₁ = 236, C₁₂ = 123, C₁₃ = 70.4, C₂₂ = 256, C₂₃ = 65.6, C₃₃ = 170, C₄₄ = 55.3, C₅₅ = 46.9, C₆₆ = 89.5.", "A polycrystal, by Hill's mean: bulk modulus 127 GPa, shear modulus 63.2 GPa, Young's modulus 163 GPa, Poisson's ratio 0.29."]}, "run_times": {"this_calculation": ["The learned potential PET-OMat, finite-difference Hessian to precondition DFT's relaxation, 6 runs (13 atoms): 9 to 10 s each on 4 vCPUs (Intel Xeon), summing to 57 s.", "VASP, revTPSS relaxation in a fixed cell for the elastic constants, 6 runs (13 atoms, 1,125 k-points): from 21 min to 33 min (both of those: 3 steps) on 32 vCPUs (AMD EPYC), summing to 2.5 h.", "Together these used 80 vCPU-hours."]}}